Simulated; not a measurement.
{"formula": "Sc3MgCo8", "space_group": "R3m", "property": "orbital make-up of the electronic states", "method": {"name": "r²SCAN, with Löwdin's projections of the states", "program": "our DFT code", "known_error": "In our tests on 61 crystals, our DFT code and VASP agreed within 0.05 eV on a centre and 1 point on a share nine times in ten, but another choice of orbitals often changes a share by 10 to 60% of itself, and typically moves a centre by 0.1 eV, or by 0.3 for an early metal's d and 0.7 for a metal's p."}, "notes": ["Our DFT code projects the states on free atoms' orbitals, made orthogonal by Löwdin's method, and our own script averages over energy, so counts and shares are approximate.", "A shell's centre is the mean energy of the middle 80% of its filled states, over all its element's atoms, and its marks are the means around their 10% and 90% points. Its count includes its share of the bonds, so a formally empty shell has one too.", "Energies are from the Fermi level, and states are counted down to −12 eV, or −17 for Sc 3d. A shell may have gaps between its marks, so its centre is a mean and needn't be a level. Weight in a distant band can pull a mark far out, and the centre too.", "Densities of states are of both spins, and are converged to about 5%, except beside narrow peaks and in dips. Those at the Fermi level are averaged over about 0.1 eV, so beside a steep edge they take in its tail.", "The rest of the states lies in shells that aren't named, such as most elements' outer s, or in no orbital, as between the atoms. Most metals' empty p shells aren't projected on, so their neighbours' counts and shares take in part of that weight.", "The d shell of Sc is wide enough to take in part of the neighbours' states, so its weight in the filled states and at the Fermi level can be too high.", "The remaining notes are on the crystal's structure and ground state.", "r²SCAN can give a metal moments that are too large, or that the real one lacks, and can choose the wrong order."], "structure": {"cell": {"a": 4.877, "c": 23.757}, "sites": [["Sc", "3a", 0, 0, 0], ["Sc", "3a", 0, 0, 0.1273], ["Sc", "3a", 0, 0, 0.5046], ["Mg", "3a", 0, 0, 0.6277], ["Co", "3a", 0, 0, 0.3138], ["Co", "3a", 0, 0, 0.8146], ["Co", "9b", 0.1669, 0.8331, 0.3973], ["Co", "9b", 0.1648, 0.8352, 0.8982]], "relaxed_in": "r²SCAN", "starting_structure": "a calculated one from the Alexandria database"}, "values": {"filled_shells": {"Sc 3d": {"electrons_per_atom": 2.0, "centre_eV": -2.26, "lower_mark_eV": -4.5, "upper_mark_eV": -0.6}, "Co 3d": {"electrons_per_atom": 7.8, "centre_eV": -2.62, "lower_mark_eV": -4.3, "upper_mark_eV": -1.0}}, "states_at_the_fermi_level_per_eV_per_atom": 1.07, "mean_states_per_eV_per_atom_in_ranges_from_the_fermi_level": {"−1.5 to 0 eV": 0.85, "−0.3 to 0 eV": 0.87, "0 to 0.3 eV": 1.03, "0 to 1.5 eV": 1.0}, "shares_at_the_fermi_level_percent": {"Co 3d": 77, "Sc 3d": 11, "the rest": 12}, "states_at_the_fermi_level_per_eV_per_atom_of_its_element": {"Sc 3d": 0.47, "Co 3d": 1.23}}, "ground_state": {"method": "r²SCAN", "program": "our DFT code", "energy_above_hull_meV_per_atom": 0, "magnetic_order": "ferromagnetic"}, "notes_on_the_results": {"notes": ["Within 1.5 eV of the Fermi level the density of states, per eV and atom and averaged over about 0.1 eV, is highest (1.33) at the upper end of that range. Within 1.5 eV of the Fermi level it is lowest (0.45) at −0.45 eV."]}, "run_times": {"this_property": ["Our DFT code, r²SCAN single point with density of states (12 atoms, 9×9×9 k-mesh, 16×16×16 k-mesh for the density of states, spin-polarised): 3.7 min on 16 vCPUs (AMD EPYC)."]}}